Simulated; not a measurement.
{"reaction": "[CeF(H₂O)₇]²⁺ + F⁻ ⇌ [CeF₂(H₂O)₆]⁺ + H₂O", "what": "Binding of F⁻, to give Ce(III) with 2 × fluoride, at a net charge of +1", "ligand": {"name": "fluoride", "as_a_neutral_molecule": "HF", "SMILES_without_its_movable_protons,_and_with_its_donors_numbered": "[F-:1]"}, "about": "An equilibrium in water at 25 °C and infinite dilution, of the sort that decides what wet etches, cleans and polishes dissolve and keep in solution. A complex here has one central atom, and is given in its lowest form found, with whatever number of bound waters that has. Ions and ligands are crossed to fill series, so many of these species would really precipitate, polymerise or react further, or form too slowly to be seen, and none of that is considered.", "series": ["Binding of F⁻, to give M(III) with 2 × fluoride, at a net charge of +1", "Binding of L, with a charge of −1, to give Ce(III) with 2 × L, at a net charge of +1", "Binding of F⁻, to give Ce(III) with n × fluoride, at a net charge of +3 − n"], "method": {"solvent": "There are two models of the water, both inside a continuum. The fuller one gives each solute 12 explicit outer waters, beyond any that are bound to its centre. The other has no outer waters. The continuum has no hydrogen bonds, and hydrates small or highly charged ions too weakly, so without outer waters a reaction that neutralises charge is often too favourable by many powers of ten.", "structures": "The learned potential OrbMol-v2, with a cheap continuum and corrections from DFT, searched the number of bound waters, the donors, the protons' places, the shape and the conformation. The lowest forms were then relaxed in B3LYP-D4 by PySCF, in C-PCM water with SMD's radii, with def2-SVP on H to F, def2-TZVP on heavier atoms (less the main groups' f functions), and diffuse functions on N, chalcogens and halogens. They were ranked by their free energy in ωB97M-V, the main method, less 8 kJ/mol for each bound water, which is our estimate of its gain from outer waters. The lowest was given outer waters, as were any close second and any likely form with one or two more bound waters, which may last only among outer ones. The lowest of those was then taken, by that method and the potential's vibrations, or by DFT's own where those were in doubt. It's used in every method. The model with no outer waters uses the form from which that cluster was begun, which needn't be its own lowest. Except under its clusters, a species is described below as it is with no outer waters.", "outer_waters": "The learned potential searched about 250 arrangements of the outer waters on that form, and B3LYP-D4 relaxed the whole of the likeliest cluster in which the solute keeps its protons and ligands. Its vibrations are from one-sided differences of DFT's forces, less the potential's estimate of their anharmonic error. A solute X has the chemical potential of X(H₂O)₁₂, less that of (H₂O)₁₂ at a twelfth of the liquid's concentration. One minimum so stands for the liquid's many arrangements. Bound waters may come off as it relaxes, which leaves more than 12 outer ones, and those further ones are subtracted at water's own chemical potential. The solute's conformation isn't searched again among the waters, so it may keep an inner hydrogen bond that they would really open. A free ligand, or an ion with only water's ligands, usually has the mean of two or three independent searches. Any CCSD(T) value with outer waters is ωB97M-V's, plus what CCSD(T) changes in the reaction without them, in which each proton is for this counted as H₃O⁺ less H₂O. There is none if a species has another form among the waters.", "free_energies": "All methods share the terms for nuclear motion: a rigid rotor with B3LYP-D4's unscaled harmonic vibrations, from differences of its forces, with Grimme's free-rotor entropy for modes under about 100 cm⁻¹. Small imaginary wavenumbers, which waters' nearly free turns often give, count as real. The terms include the spin's multiplicity and the symmetry number, which for a complex and its clusters is that of its donors on the nearest ideal polyhedron, halved if it's chiral and its ligand isn't. A linear complex has the whole molecule's, if that is larger. Other forms, conformers and orbital degeneracy aren't counted. Solutes are at 1 mol/L, and water is the pure liquid.", "stand_ins": "So it searched again, with a closed-shell element standing in for the centre, for the forms and outer waters of [CeF(H₂O)₇]²⁺, and for the forms and outer waters of [CeF₂(H₂O)₆]⁺. DFT relaxed both results with the real element, and the second was taken if it was clearly lower or a new form.", "energies": "Final energies are single points by PySCF, in the def2-TZVPD basis with density fitting, in SMD's continuum of water at 25 °C, with SMD18's radii for Br and I and at least 2 Å for each metal. Elements past Kr have def2's scalar-relativistic core potentials, and there is no other relativity, no spin–orbit coupling and no counterpoise correction. The second continuum is C-PCM, with 1.2 times the van der Waals radii (1.32 Å for H, and at least 2.4 Å for metals) and no surface tensions. The values in a vacuum are on the same structures. There most ions with two or more negative charges don't bind their last electrons, which only the basis holds in. Ce has def2-TZVP, with no diffuse functions. Open shells are unrestricted. Several fillings of the centre's open shell were tried where its levels lie close. ", "water": "With outer waters, a water molecule's chemical potential is the step from (H₂O)₁₂ to (H₂O)₁₃, by the means of about 16 searches of each. Without them, it's that of one molecule in the continuum, at 55.34 mol/L.", "properties": "Charges, spins and Wiberg's bond orders are of ωB97M-V's orbitals in SMD, in intrinsic atomic orbitals that are built on the free atoms' Hartree–Fock orbitals. The frontier levels are that calculation's too, where the lowest empty one is often a diffuse state, and the dipole is about the centre of mass.", "tests": "Of 464 species that were searched again with twice the starts, 13 came out over 14 kJ/mol lower with outer waters, which is 2.5 powers of ten in a constant, and 13 as much higher. The largest fall was 25 kJ/mol. Of 925 searches of outer waters on ions that had several, 1 ended over 25 kJ/mol above their middle one, or the lower of two. Such a stray is left out, but wouldn't be noticed in a complex with a ligand, which nearly always has only one. In 189 reactions with no outer waters, ωB97M-V/def2-QZVPPD was 2.9 kJ/mol from the main method on average (4.2% of their free energies' mean size). In 189 reactions with no outer waters, ωB97M-V by Psi4 was 0.9 kJ/mol from the main method on average (1.3% of their free energies' mean size).", "runs": "The runs below include those on rival forms, whose warnings needn't apply to the forms that are used."}, "doubts": ["Some of these results are doubtful; see the notes after them."], "results": [{"model": "with 12 outer waters", "equation": "[CeF(H₂O)₇]²⁺ + F⁻ ⇌ [CeF₂(H₂O)₆]⁺ + H₂O", "known_error": "Against 553 binding constants that were measured, or follow from measured constants, ωB97M-V's values with 12 outer waters were 2.5 powers of ten off on average (50% of their mean size), with a mean error of +1.8. The other methods' average misses were: PBE0-D3(BJ) 3.3, r²SCAN-D4 2.9, CCSD(T) 2.5 (on 131). Between like-charged cases that differ only in the ion or the ligand, the 2741 changes were off by 67% of their measured mean size, and 92% of the 1754 of a power of ten or more had the right sign. Within one oxidation state, the 2708 changes were off by 67% of their measured mean size, and 92% of the 1736 of a power of ten or more had the right sign. The check of ωB97M-V, whose marks were 2 powers of ten, 50% and 85%, was missed. For the 270 with a ligand that we class, like this one, as binding by one donor, the mean error was +0.3, with a standard deviation of 1.9. For the 137 with this case's charges, the mean error was +1.3, with a standard deviation of 2.0. For the 12 with this ion, the mean error was +1.8, with a standard deviation of 2.0. For the 44 with this ligand, the mean error was +0.1, with a standard deviation of 1.5.", "scatter": "Independent searches of one solute's outer waters scatter by about 6 kJ/mol, which here is a standard deviation of about 1.5 in the value.", "log₁₀ K of binding": {"ωB97M-V": 5.4, "PBE0-D3(BJ)": 4.3, "r²SCAN-D4": 4.5}, "agreement": "The 3 methods agree in sign, and span 1.1, or 20% of ωB97M-V's value. They share the structures and the model of the water, whose errors aren't in that spread."}, {"model": "with no outer waters", "equation": "[CeF(H₂O)₇]²⁺ + F⁻ ⇌ [CeF₂(H₂O)₆]⁺ + H₂O", "known_error": "Against 553 binding constants that were measured, or follow from measured constants, ωB97M-V's values with no outer waters were 9.3 powers of ten off on average (185% of their mean size), with a mean error of +9.3. The other methods' average misses were: PBE0-D3(BJ) 10.0, r²SCAN-D4 10.1, LC-ωPBE-D3(BJ) 10.4, CCSD(T) 9.1 (on 188). Between like-charged cases that differ only in the ion or the ligand, the 2741 changes were off by 121% of their measured mean size, and 93% of the 1754 of a power of ten or more had the right sign. Within one oxidation state, the 2708 changes were off by 120% of their measured mean size, and 93% of the 1736 of a power of ten or more had the right sign. The check of ωB97M-V, whose marks were 2 powers of ten, 50% and 85%, was missed. For the 270 with a ligand that we class, like this one, as binding by one donor, the mean error was +6.9, with a standard deviation of 5.1. For the 137 with this case's charges, the mean error was +7.7, with a standard deviation of 4.2. For the 12 with this ion, the mean error was +8.8, with a standard deviation of 4.4. For the 44 with this ligand, the mean error was +14.4, with a standard deviation of 3.7.", "log₁₀ K of binding": {"ωB97M-V": 15.0, "PBE0-D3(BJ)": 15.3, "r²SCAN-D4": 16.5, "LC-ωPBE-D3(BJ)": 14.5}, "agreement": "The 4 methods agree in sign, and span 2.0, or 13% of ωB97M-V's value. They share the structures and the model of the water, whose errors aren't in that spread.", "in_another_continuum": {"ωB97M-V in C-PCM": 19.6}}], "free_energy's_parts_kJ_per_mol": {"ωB97M-V energy in a vacuum": -939.7, "ωB97M-V SMD solvation": 854.6, "B3LYP-D4 nuclear motion, with spin and symmetry": -0.5, "total with no outer waters": -85.7, "ωB97M-V change to the model with outer waters": 54.9, "total with 12 outer waters": -30.8}, "species": [{"species": "[CeF(H₂O)₇]²⁺", "spin": "doublet", "spins_tried": ["doublet"], "ωB97M-V_⟨S²⟩": 0.75, "coordination_number": 8, "shape": "distorted dodecahedral", "bonds_to_the_centre": [{"donor": "F", "B3LYP-D4_lengths_Å": [2.187], "ωB97M-V_bond_orders": [0.75]}, {"donor": "H₂O", "B3LYP-D4_lengths_Å": [2.585, 2.596, 2.599, 2.613, 2.615, 2.65, 2.677], "ωB97M-V_bond_orders": [0.3, 0.29, 0.29, 0.28, 0.28, 0.26, 0.24]}], "ωB97M-V_charges_e": {"Ce": 1.49, "F": -0.57, "H₂O, on average": 0.16}, "ωB97M-V_spin_on_the_centre": 1.01, "most_positive_proton": {"on": "O", "ωB97M-V_charge_e": 0.429, "B3LYP-D4_bond_length_Å": 0.971}, "ωB97M-V_levels_eV": {"highest filled": -8.796, "lowest empty": 0.212}, "ωB97M-V_dipole_D": 16.91, "ωB97M-V_SMD_solvation_energy_kJ_per_mol": -998.8, "B3LYP-D4_zero_point_energy_kJ_per_mol": 432.6, "symmetry_number": 1, "searched": {"relaxations by the learned potential": 528, "constitutions ranked by DFT": 29, "forms that DFT began to relax": 17}, "other_forms": [{"form": "[CeF(H₂O)₈]²⁺", "spin": "doublet", "shape": "tricapped trigonal prismatic", "donors": {"F": 1, "H₂O": 8}, "free_energy_above_it_with_no_outer_waters_kJ_per_mol": {"ωB97M-V": 4.0, "PBE0-D3(BJ)": 9.6, "r²SCAN-D4": 3.9, "LC-ωPBE-D3(BJ)": 11.1}}, {"form": "[CeF(H₂O)₆]²⁺", "spin": "doublet", "shape": "pentagonal bipyramidal", "donors": {"F": 1, "H₂O": 6}, "free_energy_above_it_with_no_outer_waters_kJ_per_mol": {"ωB97M-V": 7.3, "PBE0-D3(BJ)": 2.1, "r²SCAN-D4": 11.1, "LC-ωPBE-D3(BJ)": 1.0}}], "forms_compared_with_outer_waters": {"about": "Each is from its own search, and as DFT left it. Their free energies are by ωB97M-V and the learned potential's vibrations, and are unsure by about 10 kJ/mol. ", "forms": [{"form": "[CeF(H₂O)₇]²⁺", "spin": "doublet", "shape": "square antiprismatic", "donors": {"F": 1, "H₂O": 7}, "free_energy_kJ_per_mol": 0}, {"form": "[CeF(H₂O)₈]²⁺", "spin": "doublet", "shape": "tricapped trigonal prismatic", "donors": {"F": 1, "H₂O": 8}, "free_energy_kJ_per_mol": 9}]}, "its_clusters_with_outer_waters": [{"hydrogen_bonds_given_to_the_outer_waters": 13, "hydrogen_bonds_taken_from_them": 6, "ωB97M-V_charge_on_them_e": 0.44, "B3LYP-D4_bonds_to_the_centre_Å": {"F": [2.307], "H₂O": [2.53, 2.57, 2.6, 2.636, 2.641, 2.656, 2.669]}, "ωB97M-V_chemical_potential_less_that_with_no_outer_waters_kJ_per_mol": -6.3}]}, {"species": "F⁻", "spin": "singlet", "ωB97M-V_most_negative_donor's_charge_e": -1.0, "ωB97M-V_levels_eV": {"highest filled": -10.196, "lowest empty": 3.901}, "ωB97M-V_dipole_D": 0.0, "ωB97M-V_SMD_solvation_energy_kJ_per_mol": -358.7, "B3LYP-D4_zero_point_energy_kJ_per_mol": 0.0, "symmetry_number": 1, "its_clusters_with_outer_waters": [{"hydrogen_bonds_given_to_the_outer_waters": 0, "hydrogen_bonds_taken_from_them": 5, "ωB97M-V_charge_on_them_e": -0.36, "ωB97M-V_chemical_potential_less_that_with_no_outer_waters_kJ_per_mol": -73.5}, {"hydrogen_bonds_given_to_the_outer_waters": 0, "hydrogen_bonds_taken_from_them": 4, "ωB97M-V_charge_on_them_e": -0.35, "ωB97M-V_chemical_potential_less_that_with_no_outer_waters_kJ_per_mol": -68.4}, {"hydrogen_bonds_given_to_the_outer_waters": 0, "hydrogen_bonds_taken_from_them": 4, "ωB97M-V_charge_on_them_e": -0.33, "ωB97M-V_chemical_potential_less_that_with_no_outer_waters_kJ_per_mol": -70.5}]}, {"species": "[CeF₂(H₂O)₆]⁺", "spin": "doublet", "spins_tried": ["doublet"], "ωB97M-V_⟨S²⟩": 0.751, "coordination_number": 8, "shape": "dodecahedral", "bonds_to_the_centre": [{"donor": "F", "B3LYP-D4_lengths_Å": [2.221, 2.221], "ωB97M-V_bond_orders": [0.69, 0.68]}, {"donor": "H₂O", "B3LYP-D4_lengths_Å": [2.65, 2.658, 2.658, 2.669, 2.677, 2.69], "ωB97M-V_bond_orders": [0.26, 0.25, 0.26, 0.24, 0.24, 0.23]}], "ωB97M-V_charges_e": {"Ce": 1.4, "F, on average": -0.61, "H₂O, on average": 0.14}, "ωB97M-V_spin_on_the_centre": 1.01, "most_positive_proton": {"on": "O", "ωB97M-V_charge_e": 0.425, "B3LYP-D4_bond_length_Å": 0.97}, "ωB97M-V_levels_eV": {"highest filled": -8.255, "lowest empty": 0.294}, "ωB97M-V_dipole_D": 16.48, "ωB97M-V_SMD_solvation_energy_kJ_per_mol": -472.1, "B3LYP-D4_zero_point_energy_kJ_per_mol": 373.2, "symmetry_number": 1.0, "searched": {"relaxations by the learned potential": 518, "constitutions ranked by DFT": 33, "forms that DFT began to relax": 17}, "other_forms": [{"form": "[CeF₂(H₂O)₅]⁺", "spin": "doublet", "shape": "pentagonal bipyramidal", "donors": {"F": 2, "H₂O": 5}, "free_energy_above_it_with_no_outer_waters_kJ_per_mol": {"ωB97M-V": 3.5, "PBE0-D3(BJ)": -1.5, "r²SCAN-D4": 5.4, "LC-ωPBE-D3(BJ)": -2.6}}, {"form": "[CeF₂(H₂O)₄]⁺", "spin": "doublet", "shape": "octahedral", "donors": {"F": 2, "H₂O": 4}, "free_energy_above_it_with_no_outer_waters_kJ_per_mol": {"ωB97M-V": -0.7, "PBE0-D3(BJ)": -10.2, "r²SCAN-D4": 2.3, "LC-ωPBE-D3(BJ)": -12.5}}], "B3LYP-D4_harmonic_wavenumbers_cm⁻¹": "25 47 54 65 68 75 80 86 90 94 99 101 104 109 112 120 126 132 160 167 171 183 188 202 214 248 250 262 265 273 278 346 351 353 358 360 372 375 392 1561 1564 1565 1569 1574 1575 3761 3762 3762 3763 3764 3765 3841 3841 3841 3842 3843 3844", "B3LYP-D4_atoms_Å": "Ce 0.000 0.000 0.000; F 1.030 1.310 1.469; F -1.170 -1.217 1.443; O 1.700 -1.809 0.928; O -2.287 -0.423 -1.325; O 0.341 -1.743 -1.977; O -0.105 1.718 -2.040; O 2.449 0.271 -1.080; O -1.787 1.856 0.653; H -2.389 0.103 -2.134; H 2.471 0.226 -2.049; H 1.372 -2.720 0.984; H -2.475 2.022 -0.010; H 0.720 2.207 -2.186; H 1.051 -2.393 -1.860; H -1.427 2.730 0.869; H -3.092 -0.247 -0.812; H 2.910 1.095 -0.857; H -0.449 -2.265 -2.190; H 2.490 -1.856 0.366; H -0.787 2.400 -1.939", "its_clusters_with_outer_waters": [{"hydrogen_bonds_given_to_the_outer_waters": 10, "hydrogen_bonds_taken_from_them": 5, "ωB97M-V_charge_on_them_e": 0.29, "B3LYP-D4_bonds_to_the_centre_Å": {"F": [2.311, 2.337], "H₂O": [2.583, 2.587, 2.611, 2.637, 2.654, 2.662]}, "ωB97M-V_chemical_potential_less_that_with_no_outer_waters_kJ_per_mol": -31.2}], "the_first_cluster's_B3LYP-D4_atoms_Å": "Ce 0.000 0.000 0.000; F -0.238 1.650 1.638; F -1.743 0.546 -1.416; O -0.775 -0.489 -3.688; O 2.562 0.509 0.471; O -0.731 -2.352 -0.778; O 1.418 -0.842 -1.993; O 1.005 -1.503 1.953; O -2.138 -0.773 1.336; O 0.619 2.203 -1.259; H -1.233 -0.131 -2.892; H -1.223 -1.348 -3.872; H 3.040 0.678 -0.371; H 2.593 1.351 0.981; H -1.689 -2.523 -0.957; H -0.412 -3.081 -0.206; H 2.219 -0.302 -2.180; H 0.806 -0.760 -2.759; H 1.893 -1.151 2.126; H 0.517 -1.472 2.817; H -2.251 -0.247 2.154; H -2.103 -1.705 1.643; H 1.534 2.472 -1.089; H 0.537 2.155 -2.242; O 3.118 2.509 -3.995; H 2.162 2.300 -4.120; H 3.537 2.310 -4.846; O 0.360 -4.026 1.147; H 0.842 -3.230 1.473; H 0.986 -4.765 1.169; O -2.165 -2.895 -3.933; H -2.594 -2.979 -3.052; H -1.569 -3.657 -3.991; O -4.185 -3.818 1.027; H -4.366 -4.768 1.087; H -3.429 -3.661 1.637; O -3.358 -2.785 -1.392; H -3.769 -1.886 -1.396; H -3.695 -3.228 -0.576; O -1.771 0.859 3.588; H -1.177 1.319 2.939; H -2.256 1.546 4.069; O 2.115 2.833 1.899; H 2.391 2.855 2.827; H 1.190 2.483 1.908; O 0.426 1.962 -4.011; H -0.164 2.582 -4.466; H 0.019 1.073 -4.122; O 3.695 0.704 -2.064; H 4.536 0.264 -2.256; H 3.571 1.386 -2.776; O -1.920 -3.328 2.556; H -1.145 -3.727 2.103; H -1.534 -2.794 3.284; O -4.260 -0.197 -1.412; H -3.335 0.160 -1.432; H -4.652 0.063 -2.259; O -0.561 -1.496 4.184; H -1.009 -0.616 4.148; H -0.190 -1.579 5.075"}], "notes_on_the_results": {"doubts": ["[CeF(H₂O)₇]²⁺: In a cluster with outer waters: It has an imaginary wavenumber of 112i cm⁻¹, which was counted as real, so it may not be a minimum."]}, "run_times": ["a search by a learned potential (OrbMol-v2, with a cheap continuum), with single points by B3LYP-D4 in C-PCM water in PySCF, 3 runs (3 to 20 atoms): 18 to 384 s each on 8 vCPUs (AMD EPYC).", "relaxation of the likeliest forms by B3LYP-D4 in C-PCM water, in PySCF, 6 runs (20 to 26 atoms): 446 to 2,006 s each on 16 vCPUs (AMD EPYC).", "a search by a learned potential (OrbMol-v2, with a cheap continuum), with single points and forces by B3LYP-D4 in C-PCM water in PySCF, 2 runs (24 to 26 atoms): 750 to 887 s each on 8 vCPUs (AMD EPYC, Intel Xeon).", "a search by a learned potential (OrbMol-v2, with a cheap continuum and a closed-shell stand-in for the centre), with single points by B3LYP-D4 in C-PCM water in PySCF (26 atoms): 783 s on 8 vCPUs (AMD EPYC).", "a search by a learned potential (OrbMol-v2, with a cheap continuum and a closed-shell stand-in for the centre), with single points and forces by B3LYP-D4 in C-PCM water in PySCF, 2 runs (24 to 26 atoms): 1,057 to 1,133 s each on 8 vCPUs (AMD EPYC).", "relaxation of the likeliest forms by B3LYP-D4 in C-PCM water, in PySCF (3 atoms): 17 s on 4 vCPUs (AMD EPYC).", "vibrations by B3LYP-D4 in C-PCM water, in PySCF (3 atoms): 5 s on 4 vCPUs (AMD EPYC).", "def2-TZVPD single points in PySCF, in four functionals in SMD water, and in ωB97M-V also in C-PCM and a vacuum, 18 runs (1 to 26 atoms): 8 to 1,714 s each on 4 vCPUs (AMD EPYC, Intel Xeon).", "vibrations by B3LYP-D4 in C-PCM water, in PySCF, 5 runs (15 to 23 atoms): 398 to 946 s each on 16 vCPUs (AMD EPYC, Intel Xeon).", "vibrations by B3LYP-D4 in C-PCM water, in PySCF (26 atoms): 554 s on 32 vCPUs (AMD EPYC).", "a search of outer waters by a learned potential (OrbMol-v2, with a cheap continuum), 7 runs (37 to 62 atoms): 409 to 1,805 s each on 32 vCPUs (AMD EPYC).", "relaxation with outer waters by B3LYP-D4 in C-PCM water, in PySCF, 8 runs (57 to 62 atoms): 1,249 to 2,562 s each on 32 vCPUs (AMD EPYC, Intel Xeon).", "a search of outer waters by a learned potential (OrbMol-v2, with a cheap continuum), with a closed-shell stand-in for the centre, 4 runs (57 to 62 atoms): 1,196 to 2,056 s each on 32 vCPUs (AMD EPYC, Intel Xeon).", "def2-TZVPD single points in PySCF, in three functionals in SMD water, 4 runs (57 to 62 atoms): 1,323 to 1,579 s each on 32 vCPUs (AMD EPYC, Intel Xeon).", "vibrations with outer waters by B3LYP-D4 in C-PCM water, in PySCF, 13 runs (37 to 60 atoms): 590 to 3,532 s each on 32 vCPUs (AMD EPYC, Intel Xeon).", "single point by B3LYP-D4 in C-PCM water, in PySCF (1 atoms): 10 s on 4 vCPUs (AMD EPYC).", "relaxation with outer waters by B3LYP-D4 in C-PCM water, in PySCF, 3 runs (37 atoms): 219 to 625 s each on 16 vCPUs (AMD EPYC).", "def2-TZVPD single points in PySCF, in three functionals in SMD water, 3 runs (37 atoms): 510 to 528 s each on 8 vCPUs (AMD EPYC).", "relaxation of the likeliest forms by B3LYP-D4 in C-PCM water, in PySCF, 2 runs (12 to 15 atoms): 233 to 1,425 s each on 8 vCPUs (AMD EPYC).", "a search by a learned potential (OrbMol-v2, with a cheap continuum and a closed-shell stand-in for the centre), with single points by B3LYP-D4 in C-PCM water in PySCF (24 atoms): 291 s on 32 vCPUs (AMD EPYC).", "a search for forms with more bound waters by a learned potential (OrbMol-v2, with a cheap continuum), with single points by B3LYP-D4 in C-PCM water in PySCF (24 atoms): 230 s on 8 vCPUs (AMD EPYC)."]}